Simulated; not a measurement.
{"formula": "Ba3ZrS5", "space_group": "I4/mcm", "property": "surface energy and band edges", "of": {"face": "(1 0 1)", "termination": "half a plane of S, with Ba at 1.17 Å beneath it as cut"}, "method": {"name": "r²SCAN+rVV10 on a slab", "program": "dft"}, "notes": ["The cut leaves half of one plane on each side, and a face that ends in a whole plane can have very different values.", "The cut breaks 17.0 Ba–S (3.06 to 3.62 Å) and 1.4 Zr–S (2.37 Å) bonds per nm², for the two new faces together.", "The slab is bare and stoichiometric. A learned potential (PET-OMat) chose its cut and starting positions, from which r²SCAN+rVV10 relaxed it, with its middle held.", "The remaining notes are on the crystal's structure and ground state.", "The gap in r²SCAN+rVV10 is typically 20 to 30% too narrow, by our tests."], "caution": "Some of these results are doubtful; see the notes after them.", "structure": {"cell": {"a": 8.423, "c": 14.475}, "sites": [["Ba", "4a", 0, 0, 0.25], ["Ba", "8h", 0.1601, 0.6601, 0], ["Zr", "4b", 0, 0.5, 0.25], ["S", "4c", 0, 0, 0], ["S", "16l", 0.1567, 0.6567, 0.3514]], "relaxed_in": "r²SCAN+rVV10", "starting_structure": "a calculated one from the Alexandria database", "slab": {"atoms": 108, "thickness_A": 21.8, "surface_cell": {"a": 8.42, "b": 16.75, "gamma": 90.0}}}, "values": {"surface_energy_J_per_m2": null, "ionisation_energy_eV": null, "electron_affinity_eV": null}, "ground_state": {"method": "r²SCAN+rVV10", "program": "dft", "energy_above_hull_meV_per_atom": 63, "magnetic_order": "none"}, "notes_on_the_results": {"notes": ["More than 3.5 Å below the face, neighbouring atoms move 0.5 Å against each other as the slab relaxes, so it may no longer be a piece of this crystal. So its figures are unreliable, and none is given as a value."], "on_the_method": {"known_error": "None applies, since it gives no value."}}, "run_times": {"this_property": ["The learned potential PET-OMat, first guess at the structure, which DFT may not use (18 atoms): 14 s on 4 vCPUs (AMD EPYC).", "The learned potential PET-OMat, screening and relaxations of candidate slabs, 3 runs (at most 128 atoms): from 2.4 min (1 face) to 6.8 min (12 faces) on 16 vCPUs, summing to 12 min.", "r²SCAN+rVV10 relaxation in a fixed cell, 10 runs (cell with vacuum): from 17 s (36 atoms, 4 k-points, 5 steps) to 1.9 min (54 atoms, 4 k-points, 6 steps) on 16 vCPUs, summing to 8.6 min.", "r²SCAN+rVV10 single point, 15 runs: from 10 s (36 atoms, 24 k-points) to 75 s (108 atoms, 6 k-points, cell with vacuum) on 16 vCPUs, summing to 8.2 min.", "r²SCAN+rVV10 single point, 3 runs: from 42 s (18 atoms, 36 k-points) to 98 s (36 atoms, 4 k-points, cell with vacuum) on 4 vCPUs (Intel Xeon), summing to 3.0 min.", "r²SCAN+rVV10 single point with band energies, 5 runs (cell with vacuum): from 38 s (54 atoms, 9 k-points, bands at 10 k-points) to 3.7 min (108 atoms, 6 k-points, bands at 14 k-points) on 16 vCPUs, summing to 10 min.", "r²SCAN+rVV10 single point with band energies (18 atoms, 16 k-points, bands at 1 k-point): 26 s on 4 vCPUs (Intel Xeon).", "HSE06 single point with band energies (18 atoms, 16 k-points, bands at 2 k-points): 21 s on 16 vCPUs (Intel Xeon).", "HSE06 single point, 3 runs (4 k-points, cell with vacuum): from 31 s (36 atoms) to 1.9 min (54 atoms) on 16 vCPUs, summing to 4.0 min.", "Together these used 12 vCPU-hours.", "These runs were for 5 cuts of its faces together."]}}